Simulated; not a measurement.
{"formula": "CsPaS3", "space_group": "Pm-3m", "property": "refractive index and optical absorption", "method": {"name": "r²SCAN+rVV10 by independent particles, moved to HSE06's gap, without excitons, local fields, phonons or spin–orbit coupling", "program": "dft", "known_error": "In our tests on 54 crystals with direct gaps over 1.2 eV, it missed the refractive index measured below the gap by 3% on average, while Abbe numbers were about a quarter too high, and absorption near the edge was often only half the measured."}, "notes": ["r²SCAN+rVV10 misplaces the f levels of Pa, so the transitions from or to them are unreliable.", "The onsets share the error of HSE06's gap. In our three tests on gaps that end in an empty f level, HSE06 without spin–orbit coupling lay 0 to 1.1 eV above the measured optical gap.", "The remaining notes are on the crystal's structure and ground state.", "Few compounds of Pa have been made, so a missing competing phase is likelier than usual.", "The gap in r²SCAN+rVV10 is typically 20 to 30% too narrow, by our tests.", "With spin–orbit coupling a gap in r²SCAN+rVV10 is usually too narrow, so it needn't be nearer the real one than the gap without."], "caution": "Some of these results are doubtful; see the notes after them.", "values": {"refractive_index_at_long_wavelengths": 2.63, "electronic_permittivity": 6.93, "refractive_index_at_589_nm": 3.87, "abbe_number": null, "onset_of_direct_absorption_at_1_per_μm_eV": 2.09, "onset_above_band_gap_eV": 0.0, "onset_of_direct_absorption_at_10_per_μm_eV": 2.15, "direct_absorption_at_589_nm_per_μm": 2.4, "efficiency_of_an_ideal_solar_cell_0.5_μm_thick_by_direct_absorption_percent": 20.8}, "structure": {"cell": {"a": 5.267}, "sites": [["Cs", "1a", 0, 0, 0], ["Pa", "1b", 0.5, 0.5, 0.5], ["S", "3c", 0, 0.5, 0.5]], "relaxed_in": "r²SCAN+rVV10", "starting_structure": "a calculated one from the Alexandria database"}, "ground_state": {"method": "r²SCAN+rVV10", "program": "dft", "energy_above_hull_meV_per_atom": 0, "magnetic_order": "none"}, "notes_on_the_results": {"notes": ["Every transition is moved up by 0.62 eV, which makes the least direct gap 2.09 eV, as in HSE06. That is also its band gap.", "The transition across r²SCAN+rVV10's least direct gap, at R, is allowed: its Kane energy 2|p|²/m is 1.05 eV, as a mean over polarisations. Several states lie at each end, and the Kane energy is summed over those at one end. Another strong transition lies only 0.07 eV higher, and isn't counted.", "Up to 9 eV, the mean ε₂, smoothed by 0.1 eV, has peaks of 8.2 at 2.3 eV, 8.0 at 4.4 eV, 5.0 at 6.1 eV and 5.8 at 8.0 eV.", "Light of 589 nm lies above the direct gap, so the index there is the real part of a complex one, which we haven't tested and which can change fast with the wavelength. The index doesn't rise from 656 nm to 486, where it is 3.17 and 2.73, so it has no Abbe number.", "Sunlight (AM1.5G) offers 12.7 mA/cm² above the band gap of 2.09 eV, of which a film 500 nm thick on a mirror, with no reflection at its front, absorbs 12.6. With only the radiative loss of a perfect absorber with that gap, a film's efficiency would be 20.8%.", "Spin–orbit coupling, which is left out, narrows the least direct gap by 0.24 eV, and may move the onsets by as much. The absorption at 589 nm could then be much stronger."]}, "run_times": {"this_property": ["HSE06 single point with band energies (5 atoms, 5×5×5 k-mesh, bands at 3 k-points): 37 s on 16 vCPUs (Intel Xeon).", "r²SCAN+rVV10 single point with independent-particle optics (5 atoms, 108 k-points, 59 bands, k·p interpolation between the k-points): 8 s on 4 vCPUs (AMD EPYC).", "r²SCAN+rVV10 single point with independent-particle optics (5 atoms, 108 k-points, 1 k-point for the optics, 21 empty bands): 5 s on 4 vCPUs (AMD EPYC).", "Together these used 11 vCPU-minutes."]}}